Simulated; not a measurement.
{"formula": "BPO4", "space_group": "P3_121", "property": "piezoelectric response", "method": {"name": "r²SCAN, from the Berry phases and stresses of strained cells, the Born charges and the vibrations at Γ, at 0 K", "program": "dft", "known_error": "In our tests of r²SCAN on three crystals like wurtzite, d₃₃ was 2 to 20% from the measured one, and a soft crystal's coefficients, or those whose electrons' and atoms' parts largely cancel, can be much further off."}, "notes": ["The coefficients are the independent ones of one domain, in Voigt's notation, with x along a and y in the plane of a and b. e is for a held strain, and d for a free crystal. Both change sign in the inverted crystal.", "The remaining notes are on the crystal's structure and ground state.", "A real form can lie above another if it is made at high pressure or temperature. DFT can also misrank two forms, as r²SCAN puts rutile above anatase, and hcp Co above bcc.", "The gap in r²SCAN is typically 20 to 30% too narrow, by our tests."], "caution": "The crystal's structure or ground state is in some doubt; see the notes after the results.", "structure": {"cell": {"a": 4.477, "c": 9.943}, "sites": [["B", "3a", 0.4661, 0, "1/3"], ["P", "3b", 0.4654, 0, "5/6"], ["O", "6c", 0.1232, 0.7183, 0.7764], ["O", "6c", 0.1358, 0.7293, 0.2812]], "relaxed_in": "r²SCAN", "starting_structure": "a measured one from the Crystallography Open Database"}, "values": {"largest_longitudinal_e_C_per_m2": 0.14, "largest_longitudinal_d_pC_per_N": 1.0, "largest_shear_d_pC_per_N": 2.0, "size_of_hydrostatic_d_pC_per_N": 0.0, "largest_longitudinal_g_mV_m_per_N": 20.6, "largest_thickness_coupling_k2_percent": 0.2, "largest_shear_thickness_coupling_k2_percent": 0.6, "largest_clamped_film_e31f_C_per_m2": 0.18, "largest_harvesting_figure_GPa": 0.63, "e_C_per_m2": {"e11": 0.14, "e14": 0.03}, "d_pC_per_N": {"d11": 1.0, "d14": 0.1}, "elastic_constants_GPa": {"C11": 177, "C12": 38.2, "C13": 49.2, "C33": 242, "C44": 118, "C14": 11.7}}, "ground_state": {"method": "r²SCAN", "program": "dft", "energy_above_hull_meV_per_atom": 27, "magnetic_order": "none"}, "notes_on_the_results": {"notes": ["The longitudinal e is largest in size along a, at +0.14 C/m². Of that, −0.23 comes from the electrons with the atoms held, and +0.37 from the atoms' shifts, to which the vibration at 1067 cm⁻¹ (66% O and 34% P, by kinetic energy) gives +0.27.", "A plate's most nearly longitudinal thickness vibration has a coupling k² of up to 0.2%, with the plate's normal along a. Along it, the static permittivity with the cell held is 5.5, and the stiffness against stretching is 177 GPa. A shear thickness vibration's k² is up to 0.6%, with the normal along (x, y, z) = (0.00, 1.00, 0.03). Its motion is along (x, y, z) = (1.00, 0.00, 0.00), with an e of 0.14 C/m² in size and a stiffness at zero field of 70.0 GPa. The static permittivity along that normal is 5.5.", "In a film that its substrate holds in the plane, the transverse coefficient e₃₁,f, which is the charge on its faces for a stretch in the plane, is up to 0.18 C/m² in size, with the film's normal along a. With that normal, e₃₁,f is −0.18 C/m² for a stretch along (x, y, z) = (0.00, 0.99, −0.17), against −0.04 for one across that. Of the −0.18, +0.30 comes from the electrons with the atoms held, and −0.48 from the atoms' shifts, to which the vibration at 1067 cm⁻¹ (66% O and 34% P, by kinetic energy) gives −0.33. The harvesting figure e₃₁,f²/ε is up to 0.63 GPa, with the normal along a, where the film's relative permittivity is 5.5.", "In size, the largest longitudinal d is 1.0 pC/N, along a. The largest voltage coefficient g of a plate with electrodes on its faces, which is d over the free crystal's permittivity, both along its normal, is 20.6 mV m/N, along a. The largest shear coefficient of any cut is 2.0 pC/N in size, with the field along (x, y, z) = (0.00, 1.00, 0.02), and the shear in a plane that contains the field. The crystal isn't polar, so an equal pressure on all sides gives no polarisation.", "The remaining notes are on the crystal's structure and ground state.", "The crystal lies 27 meV per atom above another structure of this formula, a measured one (COD 1010299) in space group I-4."]}, "run_times": {"this_property": ["r²SCAN DFPT Γ-point phonons, permittivity and Born charges with their ground state (18 atoms, 75 k-points, further k-points of its own for the field's response): 26 s on 16 vCPUs (AMD EPYC).", "r²SCAN single point with Berry-phase polarisation, 5 runs (18 atoms, 108 k-points): 12 to 19 s each on 4 vCPUs (AMD EPYC), summing to 83 s.", "Together these used 12 vCPU-minutes."]}}